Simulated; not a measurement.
{"formula": "CaAu5Zn", "space_group": "I-4m2", "property": "electric field gradients and quadrupole couplings", "method": {"name": "r²SCAN", "program": "dft", "known_error": "These runs use's own PAW data, which differ from the ground state's."}, "notes": ["The gradients are for atoms at rest. Vzz is the tensor's principal value of largest size. A coupling is the size of eQVzz/h, for the isotope's tabulated quadrupole moment Q (Stone, IAEA, INDC(NDS)-0833, 2021). A site's number counts its element's sites in the structure's order.", "Spin–orbit coupling is left out, which can move the gradients at and beside Au. In our tests it moved some heavy elements' by next to nothing, and Bi's in Bi₂Se₃ by over half."], "caution": "Some of these results are doubtful; see the notes after them.", "structure": {"cell": {"a": 7.077, "c": 5.283}, "sites": [["Ca", "2a", 0, 0, 0], ["Au", "2c", 0, 0.5, 0.25], ["Au", "8g", 0.3024, 0.3024, 0], ["Zn", "2d", 0, 0.5, 0.75]], "relaxed_in": "r²SCAN", "starting_structure": "a calculated one, made by putting other elements into a structure from the Materials Project or the Crystallography Open Database and relaxing it with the learned potential PET-OMat"}, "values": {"sites": {"Ca": {"Vzz_1e21_V_per_m2": 0.22, "asymmetry": 0.0, "isotope": "43Ca", "quadrupole_coupling_size_MHz": 0.217, "highest_NQR_line_MHz": 0.046}, "Au1": {"Vzz_1e21_V_per_m2": -0.86, "asymmetry": 0.0, "Vzz_axis": "along c (towards a neighbouring Zn)", "isotope": "197Au", "quadrupole_coupling_size_MHz": 11.4, "highest_NQR_line_MHz": 5.7}, "Au2": {"Vzz_1e21_V_per_m2": 15.9, "asymmetry": 0.98, "isotope": "197Au", "quadrupole_coupling_size_MHz": 210, "highest_NQR_line_MHz": 121}, "Zn": {"Vzz_1e21_V_per_m2": -4.15, "asymmetry": 0.0, "isotope": "67Zn", "quadrupole_coupling_size_MHz": 12.2, "highest_NQR_line_MHz": 3.67}}}, "ground_state": {"method": "r²SCAN", "program": "dft", "energy_above_hull_meV_per_atom": 0, "magnetic_order": "none"}, "notes_on_the_results": {"notes": ["At Au1, a coarser mesh of k-points changes the gradient by 8%.", "By Löwdin's projections in the DFT code, Au1's d orbitals hold 9.75 electrons, and dxy + dx²−y² − (dxz + dyz)/2 − dz² is +0.01, with z along the axis of Vzz; Au2's d orbitals hold 9.76 electrons, and dxy + dx²−y² − (dxz + dyz)/2 − dz² is 0.00, with z along the axis of Vzz. These counts move charge from anions to cations, so they compare only between sites with like neighbours, and to about 0.03 electron. A positive imbalance makes Vzz more positive, but uneven p orbitals, which aren't counted, often outweigh it.", "The gradient at Au1 and Au2 is less sure than the known error says. Those of linear gold(I) were 11 to 38% too small, and those of square-planar gold(III) up to 1.9 mm/s off, most of all where the measured one is near zero.", "At Ca and Zn, a coarser mesh of k-points may change the gradient by up to a quarter, or by 0.04 × 10²¹ V/m² where it is small.", "Where the asymmetry is near 1, Vzz's sign and axis say little."]}, "run_times": {"this_property": ["r²SCAN single point with electric field gradients (7 atoms, 3,072 k-points): 88 s on 4 vCPUs (Intel Xeon).", "r²SCAN single point with electric field gradients on a coarser k-mesh as a check (7 atoms, 1,536 k-points): 44 s on 4 vCPUs (Intel Xeon).", "r²SCAN single point (7 atoms, 720 k-points): 32 s on 4 vCPUs (AMD EPYC).", "Together these used 11 vCPU-minutes."]}}